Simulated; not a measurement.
{"formula": "Cu2O", "space_group": "Pn-3m", "property": "core-level binding energy in X-ray photoemission", "of": {"line": "O 1s"}, "method": {"name": "HSE06 without the valence electrons' spin–orbit coupling, with a core electron taken out of one atom in a supercell of 48 atoms, and the valence electrons relaxed (ΔSCF)", "program": "dft", "known_error": "In our tests without moments, this calculation in HSE06 missed 25 measured lines of B to Ti by 0.45 eV on average, mostly on the low side."}, "notes": ["The hole leaves the supercell charged. The DFT code adds 0.29 eV for its periodic images, with the electrons' permittivity of 8.3 that it gives in r²SCAN.", "Counted from the valence band's top, an energy tells as much of that top as of the atom's charge, and a spectrum that is counted from the Fermi level would lie higher.", "The energies are the calculation's own, with no measured line to set their scale. In the supercell, the DFT code's search for a lower state of the electrons was off. Satellites, vibrations and surfaces are left out.", "The remaining notes are on the crystal's structure and ground state.", "r²SCAN binds monovalent Cu in oxides too weakly against divalent Cu and the metal, by about 0.1 eV for each Cu atom in our test against measurement. So it makes Cu₂O unstable against CuO and Cu, though the real one is stable.", "r²SCAN puts Cu's and Ag's filled d levels too high, so such a compound's gap is typically 0.8 to 1.5 eV too narrow, and can close."], "structure": {"origin_choice": 2, "cell": {"a": 4.246}, "sites": [["Cu", "4b", 0, 0, 0], ["O", "2a", 0.25, 0.25, 0.25]], "relaxed_in": "r²SCAN", "starting_structure": "a measured one from the Crystallography Open Database"}, "values": {"binding_energy_from_the_valence_band_top_eV": 529.41, "counted_from": "the valence band's top"}, "ground_state": {"method": "r²SCAN", "program": "dft", "energy_above_hull_meV_per_atom": 27, "magnetic_order": "none"}, "notes_on_the_results": {"notes": ["The same calculation in plain r²SCAN gives 530.88 eV. Part of that difference is the core's own, and alike in all of the element's crystals."]}, "run_times": {"this_property": ["HSE06 single point (6 atoms, 6×6×6 k-mesh): 11 s on 16 vCPUs (AMD EPYC).", "r²SCAN DFPT permittivity and Born charges with their ground state (6 atoms, 500 k-points, 500-point k-mesh for the density and further k-points of its own for the field's response): 26 s on 4 vCPUs (AMD EPYC).", "pydefect, image-charge correction: 1 s on 4 vCPUs (Intel Xeon).", "HSE06 ΔSCF core-level binding energy from a ground state and a spin-polarised core-hole run (48 atoms, 3×3×3 k-mesh): 18 min on 16 vCPUs (AMD EPYC).", "r²SCAN single point (6 atoms, 6×6×6 k-mesh): 8 s on 4 vCPUs (Intel Xeon).", "r²SCAN ΔSCF core-level binding energy from a ground state and a spin-polarised core-hole run (48 atoms, 3×3×3 k-mesh): 52 s on 16 vCPUs (AMD EPYC).", "Together these used 5.1 vCPU-hours."]}}